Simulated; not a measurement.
{"title": "A matched pair for the selective deposition of Mo: MoCl₅, with SiMe₂(tBu)(NMe₂) as the inhibitor, on Mo(110) and on SiO₂", "precursor": "MoCl₅ [molybdenum pentachloride]", "inhibitor": "SiMe₂(tBu)(NMe₂) [(tert-butyl)(dimethylamino)dimethylsilane]", "series": ["Selective deposition: MoCl₅ [molybdenum pentachloride], after each inhibitor, on two surfaces. The first is bare Mo(110), and the second is amorphous SiO₂ with 4.1 OH per nm²"], "method": "Plane-wave PAW DFT, on periodic slabs. Learned potentials quenched any glass and proposed the poses and paths, and r²SCAN+rVV10 refined the lowest, so it gives the structures, bond lengths and charges. The other functionals' energies are single points on those structures, with hybrids only where the slab has a gap. A lower pose or path may exist, and only a few sorts of first reaction were searched. On a layer those were up to three sorts at what is left of the surface, and one attack on the inhibitor.", "known_errors": "Such calculations failed our test of whether they predict a measured selectivity. A kinetic rule, which we fixed beforehand, turned their energies into a call of growth on one surface, on the other, or with no selectivity. It was right for 22 of 50 published cases (44%), where always saying “no selectivity” is right for 25. Of the 25 selective cases it got 6 and had 3 backwards, and it called 9 of the other 25 selective. Where all the functionals agreed it was right for 19 of 38. On 24 further cases it got 11, as does that same guess. This tests the slabs, the energies and that rule together, and says nothing of any one energy's accuracy. The simpler comparisons of rates that are given here weren't tested themselves, and neither they nor the methods' agreement should be read as a forecast of whether or where a film grows. Each surface is one small, ideal patch, which is taken to stay as it is. A rate is that of the most reactive site that was found, however scarce, so a face with few such sites can seem as reactive as one with many. Steps, grain boundaries, dirt, later reactions, the precursor's decomposition in the gas and the growth of nuclei are left out, so a ratio of first steps' rates isn't a film's selectivity. This method's transition states missed our check against measurements: r²SCAN+rVV10 put 18 of 19, mostly of small molecules on silicon and metals, lower against the gas than experiments do, and was off by 0.38 eV on average (76% of their mean size, or 3.7 decades in a rate at 250 °C), and rev-vdW-DF2 by 0.30 eV (59%). A second check judged r²SCAN+rVV10's mean errors by pass marks that we fixed beforehand. Its measurements are mostly of small molecules, and its desorptions mostly of weakly bound ones, near 200 K. The 55 free-energy barriers to desorption from metals were 22% off, mostly too high, which passes, but is no better than guessing one value for all (rev-vdW-DF2 was 30% off, mostly too low, and misses). Without Au and Ag r²SCAN+rVV10's error is 32%, which would miss. The 31 on bare oxides and graphite were 18% off, which passes (rev-vdW-DF2 was 29% off, and misses). The 20 prefactors of desorption were 1.5 decades off, mostly too high, which only just passes, but is no better than guessing one value for all. The 16 free-energy barriers to a first reaction on metals were 26% off, mostly too low, which misses (rev-vdW-DF2 was 26% off, mostly too low, and misses). The 14 free-energy barriers to a layer's decomposition on metals were 51% off, mostly too high, which misses, and is no better than guessing one value for all (rev-vdW-DF2 was 50% off, and misses). The worst was four times too high, in a perfect layer that left its fragments no free site, and 3 more layers gave no value. The 10 chances that a precursor reacts at a collision were 4.2 decades off, too high in 8, which misses, and is no better than guessing one value for all (rev-vdW-DF2 was 4.0 decades off, too high in 8, and misses). About half of those references are our estimates from the dose that saturates a face, whereas the calculation is for its best site. The 12 chances that H₂ or CH₄ reacts at a collision with a metal were 1.6 decades off, too high in 12, which passes (rev-vdW-DF2 was 1.0 decades off, too high in 10, and passes). The 43 full layers' densities were 27% off, which misses. On metals the outcome was right for 42 of 43 molecules that react on heating, and 18 of 27 that leave whole, which misses. Another 5 of its slowest cases hadn't ended. No rate was checked for a precursor of Mo, Ru or Hf, on a native oxide, or for any precursor on a layer. The SiO₂ slab isn't in its lowest form. The values here count from the slab as it was prepared, unless they say otherwise.", "definitions": "Energies are electronic ones, in eV, with no zero-point term. A binding energy, a top and a reaction energy count from the surface and the molecule apart, and are negative where they lie lower. A reaction's top is its highest saddle, or what stands in for one, and its products may lie higher still. Its barrier is that top above the whole molecule's bound state, as it's given. No barrier was searched between that state and the gas or a path's start, so the desorption barrier is taken as the binding's size. A reaction's values are those of the site where its path was followed, and its product may lie lower at another. A table of the fastest reaction's rates takes each method's own fastest at each temperature. But on a layer each reaction's way in from the gas was followed too, and gives the top where it's the harder step. A layer's loss counts from the intact layer, with any co-reactant apart. It's that of one of the better-held molecules, so a weaker one may go sooner, and the last ones later. A method that has no value for it is given r²SCAN+rVV10's in the fates. Those and the uptakes are a freshly dosed layer's, before any co-reactant. A star marks what is bound to the surface, and ·H a molecule or ligand that has taken up a hydrogen.", "rates": {"about": "Rates are by transition-state theory, from each named method's energies on r²SCAN+rVV10's structures, with a value for each temperature. The spread is the range of the methods' logarithms. rev-vdW-DF2 and optB88-vdW are close kin, so their agreement shows little. Gases are ideal, with their translation, rigid rotation, symmetry number and spin. Calculated vibrations are r²SCAN+rVV10's harmonic ones, of the whole molecule and of the surface's light atoms that it engages. A small imaginary one counts as real, and any under 50 cm⁻¹ is raised to that. Vibrations from the clean face are r²SCAN+rVV10's harmonic ones for the same sort of state without the inhibitor, so they leave out any entropy that crowding takes. Estimated vibrations come from a rule of ours, which turns a gas's rigid motions into soft vibrations and is fitted to calculated ones, so their prefactors are only typical ones. On 919 calculated states, most of them outside that fit, it misses the free energy's thermal part by 12% on average (about 13-fold in a rate at 280 °C), and by far more with bulky ligands, so it's shifted to match a like calculated state where there is one. Every site is taken to cover 0.2 nm², to match the calculated one, to ignore its neighbours and to trap each molecule that strikes it while it's empty. Desorption follows from that by detailed balance. “At once” marks a constant over kT/h, about 10¹³ s⁻¹, where this theory fails and no spread is given. A reaction's rate is how fast an unreacted site is converted for good, if that were its only reaction. A product can fall back until its by-product leaves, or until a further step uses it up, which is assumed to take a second. Only the time that a site spends unreacted is counted, so a rate can exceed that step's. A reaction with no barrier, whose product lies below the bound molecule, is taken straight from the gas, with no wait as that molecule, so its rate is an upper limit. A layer's group that leaves as a molecule counts as lost only once it's in the gas. An H atom that splits off an arriving molecule on a metal is assumed not to return. The rate includes the wait for a molecule, so it can't exceed the collisions, and methods that all reach that limit may still differ on the barrier. Tunnelling, other conformers and a weakly bound molecule's free gliding are left out, so the spread isn't the whole error. These are single steps on an ideal face, and not rates of growth.", "celsius": [250, 400, 550], "pressures_Pa": {"precursor": 10, "inhibitor": 100}}, "surfaces": {"Mo(110)": {"is": "bare Mo(110)", "work_function_eV": {"r²SCAN+rVV10": 4.74}}, "SiO₂": {"is": "amorphous SiO₂ with 4.1 OH per nm²", "note": "This is one patch of 1.5 nm² of one glass, whose sites differ from each other and from other patches'. It has strained small rings, and hollows about 5 Å deep.", "slab's_band_edges_from_the_vacuum_eV": {"r²SCAN+rVV10": {"highest_filled": -8.15, "lowest_empty": -1.93}, "HSE06-D3(BJ)": {"highest_filled": -9.09, "lowest_empty": -1.75}}}}, "precursor_on_the_clean_surfaces": {"Mo(110)": {"cell": "1.12 nm², 64 atoms before the gas, 3×3 k-points and 510 eV", "doubts": ["Some of these results are doubtful; see the notes after them."], "whole_molecule": {"held_by": "4 bonds between its Mo and the face's Mo and 8 bonds between its Cl and the face's Mo", "shortest_distances_Å": {"its Mo to the face's Mo": 2.58, "its Cl to the face's Mo": 2.41}, "its_most_stretched_bond": "Mo–Cl, by 16%", "bader_charge_of_the_bound_molecule_e": -1.8, "binding_energy_eV": {"r²SCAN+rVV10": -6.78, "rev-vdW-DF2": -6.31, "optB88-vdW": -6.23, "spread": "0.55 eV (8%)"}, "vibrations": "calculated", "desorption": {"log10_prefactor_per_second_at_400_C": 17.4, "log10_rate_constant_per_second": {"r²SCAN+rVV10": [-46.6, -32.3, -23.3], "rev-vdW-DF2": [-42.0, -28.8, -20.4], "optB88-vdW": [-41.3, -28.2, -19.9], "spread": [5.3, 4.1, 3.4]}}}, "fastest_reaction_by_r²SCAN+rVV10_at_400_C": {"equation": "MoCl₅ → MoCl₄* + Cl*", "doubts": ["Some of these results are doubtful; see the notes after them."], "sort": "scission of its Mo–Cl bond", "bader_charge_of_the_gas's_atoms_at_its_end_e": -2.19, "reaction_energy_eV": {"r²SCAN+rVV10": -7.56, "rev-vdW-DF2": -6.98, "optB88-vdW": -6.85, "spread": "0.71 eV (9%)"}, "vibrations": "calculated", "notes_on_the_results": {"doubts": ["No barrier was found on the path to its product, so its rate is an upper limit."]}}, "log10_rate_of_the_fastest_reaction_per_site_per_second": {"r²SCAN+rVV10": [4.1, 4.1, 4.0], "rev-vdW-DF2": [4.1, 4.1, 4.0], "optB88-vdW": [4.1, 4.1, 4.0], "spread": [0.0, 0.0, 0.0]}, "notes_on_the_results": {"doubts": ["The search for poses also met a reacted state (MoCl₅ → MoCl₃* + Cl* + Cl*) at about -7.7 eV in r²SCAN+rVV10, below the bound molecule and every product on the surface that is given. No path to it is given, so the molecule may be held more firmly than these values and rates suggest."]}}, "SiO₂": {"cell": "1.45 nm², 101 atoms before the gas, 1×1 k-points and 540 eV", "whole_molecule": {"held_by": "1 bond between its Mo and the face's O and 1 hydrogen bond between its Cl and the face's H", "shortest_distances_Å": {"its Mo to the face's O": 2.28, "its Cl to the face's H": 2.11}, "bader_charge_of_the_bound_molecule_e": -0.04, "binding_energy_eV": {"r²SCAN+rVV10": -1.08, "rev-vdW-DF2": -0.9, "optB88-vdW": -1.18, "HSE06-D3(BJ)": -1.15, "spread": "0.28 eV (26%)"}, "vibrations": "calculated", "desorption": {"log10_prefactor_per_second_at_400_C": 17.6, "log10_rate_constant_per_second": {"r²SCAN+rVV10": [8.3, 10.4, 11.7], "rev-vdW-DF2": [10.0, 11.7, 12.8], "optB88-vdW": [7.4, 9.7, 11.1], "HSE06-D3(BJ)": [7.6, 9.9, 11.3], "spread": [2.6, 2.0, 1.7]}}}, "fastest_reaction_by_r²SCAN+rVV10_at_400_C": {"equation": "O–H* + MoCl₅ → O–MoCl₄* + HCl", "doubts": ["Some of these results are doubtful; see the notes after them."], "sort": "exchange of its Cl with the face's O–H", "lengths_at_its_top_Å": {"O–H, parting": 1.83, "H–Cl, forming": 1.31, "Mo–O, forming": 1.96}, "barrier_eV": {"r²SCAN+rVV10": 0.66, "rev-vdW-DF2": 0.6, "optB88-vdW": 0.56, "HSE06-D3(BJ)": 0.64, "spread": "0.10 eV (15%)"}, "top_eV": {"r²SCAN+rVV10": -0.41, "rev-vdW-DF2": -0.31, "optB88-vdW": -0.62, "HSE06-D3(BJ)": -0.51, "spread": "0.31 eV (76%)"}, "reaction_energy_with_the_by_product_in_the_gas_eV": {"r²SCAN+rVV10": -0.2, "rev-vdW-DF2": -0.15, "optB88-vdW": -0.4, "HSE06-D3(BJ)": -0.35, "spread": "0.25 eV (125%)"}, "the_same_with_the_product_settled_to_a_lower_form_which_the_rates_do_not_use_eV": {"r²SCAN+rVV10": -0.67, "rev-vdW-DF2": -0.5, "optB88-vdW": -0.65, "HSE06-D3(BJ)": -0.72, "spread": "0.22 eV (33%)"}, "desorption_barrier_of_the_by_product_eV": {"r²SCAN+rVV10": 0.34, "rev-vdW-DF2": 0.31, "optB88-vdW": 0.4, "HSE06-D3(BJ)": 0.37, "spread": "0.09 eV (26%)"}, "vibrations": "calculated", "log10_prefactor_per_second_at_400_C": 13.3, "notes_on_the_results": {"doubts": ["Another proposed path, which might be lower, came to nothing in DFT."]}}, "log10_rate_of_the_fastest_reaction_per_site_per_second": {"r²SCAN+rVV10": [3.1, 2.3, 1.8], "rev-vdW-DF2": [2.2, 1.6, 1.2], "optB88-vdW": [4.1, 3.7, 3.1], "HSE06-D3(BJ)": [3.8, 3.0, 2.4], "spread": [1.9, 2.1, 1.9]}, "other_reactions": [{"equation": "MoCl₅ → MoCl₄* + Cl*", "no_result": "DFT followed it, but its top, its product or its rate was unsound, so its values are left out. As calculated it wasn't clearly faster than those that are given, though it might be."}]}}, "inhibitor_on_the_clean_surfaces": {"Mo(110)": {"cell": "1.12 nm², 64 atoms before the gas, 3×3 k-points and 510 eV", "whole_molecule": {"held_by": "1 bond between its N and the face's Mo", "shortest_distances_Å": {"its N to the face's Mo": 2.51}, "its_most_stretched_bond": "Si–N, by 5%", "bader_charge_of_the_bound_molecule_e": -0.13, "binding_energy_eV": {"r²SCAN+rVV10": -1.24, "rev-vdW-DF2": -0.99, "optB88-vdW": -1.05, "spread": "0.25 eV (20%)"}, "vibrations": "calculated", "desorption": {"log10_prefactor_per_second_at_400_C": 19.5, "log10_rate_constant_per_second": {"r²SCAN+rVV10": [8.1, 10.7, 12.3], "rev-vdW-DF2": [10.5, 12.5, "at once"], "optB88-vdW": [10.0, 12.1, "at once"], "spread": [2.4, 1.8, null]}}}, "fastest_reaction_by_r²SCAN+rVV10_at_400_C": {"equation": "SiMe₂(tBu)(NMe₂) → C₈H₂₀NSi* + H*, by C–H scission", "doubts": ["Some of these results are doubtful; see the notes after them."], "sort": "scission of one of its C–H bonds", "lengths_at_its_top_Å": {"C–H, parting": 1.46}, "bader_charge_of_the_gas's_atoms_at_its_end_e": -1.14, "barrier_eV": {"r²SCAN+rVV10": 0.43, "rev-vdW-DF2": 0.42, "optB88-vdW": 0.49, "spread": "0.07 eV (16%)"}, "top_eV": {"r²SCAN+rVV10": -0.81, "rev-vdW-DF2": -0.58, "optB88-vdW": -0.56, "spread": "0.25 eV (31%)"}, "reaction_energy_eV": {"r²SCAN+rVV10": -2.34, "rev-vdW-DF2": -2.02, "optB88-vdW": -1.98, "spread": "0.36 eV (15%)"}, "vibrations": "calculated", "log10_prefactor_per_second_at_400_C": 12.9, "notes_on_the_results": {"doubts": ["By r²SCAN+rVV10 at 400 °C its H could return within a second, so its rate holds only if that H is carried off.", "Its reaction energy is that of a lower form of the product, to which no way was calculated."]}}, "log10_rate_of_the_fastest_reaction_per_site_per_second": {"r²SCAN+rVV10": [5.3, 4.8, 3.8], "rev-vdW-DF2": [4.6, 3.3, 2.4], "optB88-vdW": [4.5, 3.2, 2.3], "spread": [0.8, 1.6, 1.5]}, "other_reactions": [{"equation": "SiMe₂(tBu)(NMe₂) → SiMe₂(tBu)* + NMe₂*", "doubts": ["Some of these results are doubtful; see the notes after them."], "r²SCAN+rVV10": {"reaction_energy_eV": -2.59}, "notes_on_the_results": {"doubts": ["Another proposed path, which might be lower, came to nothing in DFT.", "Its saddle is very loose, or another motion's.", "Its reaction energy is that of a lower form of the product, to which no way was calculated."]}}]}, "SiO₂": {"cell": "1.45 nm², 101 atoms before the gas, 1×1 k-points and 540 eV", "whole_molecule": {"held_by": "1 hydrogen bond between its N and the face's H", "shortest_distances_Å": {"its N to the face's H": 1.64}, "its_most_stretched_bond": "Si–N, by 4%", "bader_charge_of_the_bound_molecule_e": 0.11, "binding_energy_eV": {"r²SCAN+rVV10": -1.06, "rev-vdW-DF2": -1.01, "optB88-vdW": -1.28, "HSE06-D3(BJ)": -1.14, "ωB97M-V": -1.05, "spread": "0.27 eV (25%)"}, "vibrations": "calculated", "desorption": {"log10_prefactor_per_second_at_400_C": 19.2, "log10_rate_constant_per_second": {"r²SCAN+rVV10": [10.1, 12.1, "at once"], "rev-vdW-DF2": [10.6, 12.5, "at once"], "optB88-vdW": [7.9, 10.5, 12.0], "HSE06-D3(BJ)": [9.3, 11.5, 12.9], "ωB97M-V": [10.2, 12.2, "at once"], "spread": [2.7, 2.0, null]}}}, "fastest_reaction_by_r²SCAN+rVV10_at_400_C": {"equation": "O–H* + SiMe₂(tBu)(NMe₂) → O–SiMe₂(tBu)* + HNMe₂", "doubts": ["Some of these results are doubtful; see the notes after them."], "sort": "exchange of its NMe₂ with the face's O–H", "lengths_at_its_top_Å": {"O–H, parting": 1.69, "H–N, forming": 1.04, "Si–O, forming": 2.39}, "barrier_eV": {"r²SCAN+rVV10": 0.76, "rev-vdW-DF2": 0.72, "optB88-vdW": 0.71, "HSE06-D3(BJ)": 0.81, "ωB97M-V": 0.7, "spread": "0.11 eV (14%)"}, "top_eV": {"r²SCAN+rVV10": -0.3, "rev-vdW-DF2": -0.29, "optB88-vdW": -0.57, "HSE06-D3(BJ)": -0.33, "ωB97M-V": -0.35, "spread": "0.28 eV (93%)"}, "reaction_energy_with_the_by_product_in_the_gas_eV": {"r²SCAN+rVV10": -1.12, "rev-vdW-DF2": -1.01, "optB88-vdW": -1.21, "HSE06-D3(BJ)": -1.19, "ωB97M-V": -1.14, "spread": "0.20 eV (18%)"}, "desorption_barrier_of_the_by_product_eV": {"r²SCAN+rVV10": 0.4, "rev-vdW-DF2": 0.34, "optB88-vdW": 0.49, "HSE06-D3(BJ)": 0.4, "ωB97M-V": 0.41, "spread": "0.15 eV (37%)"}, "vibrations": "calculated", "log10_prefactor_per_second_at_400_C": 12.0, "notes_on_the_results": {"doubts": ["Another proposed path, which might be lower, came to nothing in DFT."]}}, "log10_rate_of_the_fastest_reaction_per_site_per_second": {"r²SCAN+rVV10": [-0.8, -1.1, -1.3], "rev-vdW-DF2": [-1.0, -1.3, -1.4], "optB88-vdW": [1.8, 0.9, 0.3], "HSE06-D3(BJ)": [-0.6, -1.0, -1.2], "ωB97M-V": [-0.4, -0.8, -1.0], "spread": [2.8, 2.2, 1.7]}}}, "inhibitor_layers": {"Mo(110)": {"form": "a layer of SiC₈H₂₀N from SiMe₂(tBu)(NMe₂), held by C–Mo and N–Mo bonds (SiMe₂(tBu)(NMe₂) → SiC₈H₂₀N* + ½ H₂)", "doubts": ["Some of these results are doubtful; see the notes after them."], "molecules_in_the_cell": 3, "molecules_per_nm2": 2.0, "height_Å": 6.9, "bonds_to_the_face": {"C–Mo": {"for_each_molecule": 2.7, "mean_Å": 2.4}, "N–Mo": {"for_each_molecule": 1.0, "mean_Å": 2.54}, "Si–Mo": {"for_each_molecule": 0.3, "mean_Å": 3.15}}, "share_of_the_face_hidden_from_above": 0.92, "widest_opening_from_above_Å": 1.8, "widest_opening_with_one_missing_Å": 6.3, "energy_of_adding_the_first_eV": {"r²SCAN+rVV10": -1.51, "rev-vdW-DF2": -1.31, "optB88-vdW": -1.31, "spread": "0.20 eV (13%)"}, "loss_by_heat": {"equation": "C₈H₂₀NSi* → CH₂* + C₇H₁₈NSi*", "doubts": ["Only the scission of one of each molecule's Si–C bonds was searched. Its other bonds may part far sooner.", "Some of these results are doubtful; see the notes after them."], "top_eV": {"r²SCAN+rVV10": 0.39, "rev-vdW-DF2": 0.36, "optB88-vdW": 0.45, "spread": "0.09 eV (23%)"}, "reaction_energy_eV": {"r²SCAN+rVV10": -0.14, "rev-vdW-DF2": -0.09, "optB88-vdW": 0.03, "spread": "0.17 eV (121%)"}, "vibrations": "calculated and estimated", "log10_rate_of_crossing_its_top_per_molecule_per_second": {"r²SCAN+rVV10": [9.5, 10.3, 10.8], "rev-vdW-DF2": [9.7, 10.5, 11.0], "optB88-vdW": [8.9, 9.9, 10.5], "spread": [0.8, 0.6, 0.5]}, "notes_on_the_results": {"doubts": ["By r²SCAN+rVV10 at 400 °C its product mostly falls back, so its rate of crossing is an upper limit on its decomposing by this path.", "In C₈H₂₀NSi* → CH₂* + C₇H₁₈NSi* nothing was followed to the gas. Its products lie where the path ended, which may be far above their lowest places. So the molecule may decompose nearly as fast as it crosses that top."]}}, "notes_on_the_results": {"doubts": ["The program warned of the cell with 1 molecule (density in vacuum).", "The program warned of the cell with 2 molecules (density in vacuum).", "The program warned of the cell with 3 molecules (density in vacuum).", "The program warned of the cell with 4 molecules (density in vacuum).", "The program warned of the layer with a hole (density in vacuum)."]}}, "SiO₂": {"form": "a layer of SiC₆H₁₅ from SiMe₂(tBu)(NMe₂), held by Si–O bonds, in place of some of the face's H (SiMe₂(tBu)(NMe₂) + H* → SiC₆H₁₅* + C₂H₇N)", "molecules_in_the_cell": 3, "molecules_per_nm2": 2.1, "height_Å": 4.3, "bonds_to_the_face": {"Si–O": {"for_each_molecule": 1.0, "mean_Å": 1.68}}, "share_of_the_face_hidden_from_above": 0.77, "widest_opening_from_above_Å": 5.0, "widest_opening_with_one_missing_Å": 5.1, "face's_protons_left_in_the_cell": {"O–H": 3}, "energy_of_adding_the_first_eV": {"r²SCAN+rVV10": -1.19, "rev-vdW-DF2": -1.12, "optB88-vdW": -1.3, "HSE06-D3(BJ)": -1.28, "ωB97M-V": -1.2, "spread": "0.18 eV (15%)"}, "loss_by_heat": {"equation": "C₆H₁₅OSi* + H* → C₆H₁₆OSi", "doubts": ["Some of these results are doubtful; see the notes after them."], "top_eV": {"rev-vdW-DF2": 1.25, "optB88-vdW": 1.28, "HSE06-D3(BJ)": 1.42}, "reaction_energy_with_the_by_product_in_the_gas_eV": {"r²SCAN+rVV10": 2.5, "rev-vdW-DF2": 2.22, "optB88-vdW": 2.57, "HSE06-D3(BJ)": 2.59, "ωB97M-V": 2.55, "spread": "0.37 eV (15%)"}, "vibrations": "calculated", "log10_rate_per_molecule_per_second": {"r²SCAN+rVV10": [-3.1, 2.0, 4.6], "rev-vdW-DF2": [-0.4, 3.7, 5.5], "optB88-vdW": [-3.8, 1.4, 4.6], "HSE06-D3(BJ)": [-4.0, 1.3, 4.2], "ωB97M-V": [-3.5, 1.6, 4.5], "spread": [3.6, 2.4, 1.3]}, "notes_on_the_results": {"doubts": ["The layer is crowded, in that its weakest molecule gains 0.4 eV less than a lone one in r²SCAN+rVV10. Any one molecule's loss can relieve that, so a fast loss may only thin the layer."]}}}}, "precursor_on_a_full_layer": {"Mo(110)": {"note": "These take the layer as given, though r²SCAN+rVV10 doesn't show it to stay at 250 or 400 or 550 °C.", "cell": "1.54 nm², with 178 atoms in the slab and its layer, 2×2 k-points and a cutoff of 510 eV", "not_searched": ["No further reaction was searched, since in the learned potential the precursor reacts freely with the face itself."], "whole_molecule": {"held_by": "bonding of its Cl to the face's Mo", "shortest_distances_Å": {"its Cl to the face's Mo": 2.51}, "height_of_its_Mo_above_the_undisturbed_layer's_highest_heavy_atom_Å": -1.7, "bader_charge_of_the_bound_molecule_e": -1.55, "binding_energy_eV": {"r²SCAN+rVV10": -3.67, "rev-vdW-DF2": -2.74, "optB88-vdW": -3.08, "spread": "0.93 eV (25%)"}, "vibrations": "estimated", "desorption": {"log10_prefactor_per_second_at_400_C": 18.1, "log10_rate_constant_per_second": {"r²SCAN+rVV10": [-16.0, -8.4, -3.6], "rev-vdW-DF2": [-7.0, -1.4, 2.1], "optB88-vdW": [-10.3, -3.9, 0.1], "spread": [9.0, 7.0, 5.7]}}}, "fastest_reaction_by_r²SCAN+rVV10_at_400_C": {"equation": "MoCl₅ → its products* (Mo–Cl parted)", "doubts": ["Some of these results are doubtful; see the notes after them."], "sort": "the reaction of a pose as DFT relaxed it", "reaction_energy_eV": {"r²SCAN+rVV10": -5.28, "rev-vdW-DF2": -4.8, "optB88-vdW": -4.9, "spread": "0.48 eV (9%)"}, "vibrations": "estimated", "notes_on_the_results": {"doubts": ["No barrier was found on the path to its product, so its rate is an upper limit.", "That nothing hinders its way from the gas is the learned potential's finding alone.", "The search moved inhibitors by up to 2.3 Å across the face, and the energies include that. No barrier to those moves was calculated, so the layer may block more than this shows."]}}, "log10_rate_of_the_fastest_reaction_per_site_per_second": {"r²SCAN+rVV10": [4.1, 4.1, 4.0], "rev-vdW-DF2": [4.1, 4.1, 4.0], "optB88-vdW": [4.1, 4.1, 4.0], "spread": [0.0, 0.0, 0.0]}}, "SiO₂": {"note": "These take the layer as given, though r²SCAN+rVV10 doesn't show it to stay at 400 or 550 °C.", "cell": "1.45 nm², with 164 atoms in the slab and its layer, 1×1 k-points and a cutoff of 540 eV", "not_searched": ["The clean face's reaction MoCl₅ → MoCl₄* + Cl* wasn't searched here."], "whole_molecule": {"held_by": "no bond or hydrogen bond, going by distances", "shortest_distances_Å": {"its Cl to an inhibitor's H": 2.81}, "height_of_its_Mo_above_the_undisturbed_layer's_highest_heavy_atom_Å": 0.0, "bader_charge_of_the_bound_molecule_e": -0.04, "binding_energy_eV": {"r²SCAN+rVV10": -0.71, "rev-vdW-DF2": -0.65, "optB88-vdW": -0.95, "HSE06-D3(BJ)": -0.86, "spread": "0.30 eV (42%)"}, "vibrations": "estimated", "desorption": {"log10_prefactor_per_second_at_400_C": 16.5, "log10_rate_constant_per_second": {"r²SCAN+rVV10": [11.1, 12.3, 13.1], "rev-vdW-DF2": [11.6, 12.7, "at once"], "optB88-vdW": [8.7, 10.5, 11.6], "HSE06-D3(BJ)": [9.6, 11.2, 12.2], "spread": [2.9, 2.2, null]}}}, "fastest_reaction_by_r²SCAN+rVV10_at_400_C": {"equation": "O–H* + MoCl₅ → O–MoCl₄* + HCl", "sort": "exchange of its Cl with the face's O–H", "lengths_at_its_top_Å": {"O–H, parting": 1.05, "H–Cl, forming": 1.86, "Mo–O, forming": 1.97}, "barrier_eV": {"r²SCAN+rVV10": 1.29, "rev-vdW-DF2": 1.5, "optB88-vdW": 1.48, "HSE06-D3(BJ)": 1.4, "spread": "0.21 eV (16%)"}, "top_eV": {"r²SCAN+rVV10": 0.59, "rev-vdW-DF2": 0.84, "optB88-vdW": 0.53, "HSE06-D3(BJ)": 0.54, "spread": "0.31 eV (53%)"}, "reaction_energy_with_the_by_product_in_the_gas_eV": {"r²SCAN+rVV10": -0.03, "rev-vdW-DF2": 0.13, "optB88-vdW": -0.17, "HSE06-D3(BJ)": -0.12, "spread": "0.30 eV"}, "desorption_barrier_of_the_by_product_eV": "The products lie under 0.1 eV higher apart than where the path ended, which may be a strained state.", "vibrations": "calculated and from the clean face and estimated", "log10_prefactor_per_second_at_400_C": 11.4}, "log10_rate_of_the_fastest_reaction_per_site_per_second": {"r²SCAN+rVV10": [-7.4, -6.1, -5.2], "rev-vdW-DF2": [-9.9, -8.0, -6.8], "optB88-vdW": [-6.9, -5.7, -4.8], "HSE06-D3(BJ)": [-7.0, -5.8, -4.9], "spread": [3.0, 2.3, 2.0]}, "other_reactions": [{"equation": "O–[C₆H₁₅Si]* + MoCl₅ → O–MoCl₄* + [C₆H₁₅Si]Cl, where the inhibitor's group is in square brackets", "doubts": ["Its way in between the inhibitors wasn't followed all the way from the gas, and may have a higher point."], "r²SCAN+rVV10": {"reaction_energy_with_the_by_product_in_the_gas_eV": 0.14}}]}}, "precursor_on_a_layer_with_one_molecule_missing": {"Mo(110)": {"note": "These take the layer as given, though r²SCAN+rVV10 doesn't show it to stay at 250 or 400 or 550 °C.", "cell": "1.54 nm², with 148 atoms in the slab and its layer, 2×2 k-points and a cutoff of 510 eV", "not_searched": ["No further reaction was searched, since in the learned potential the precursor reacts freely with the face itself.", "The products of scission of its Mo–Cl bond didn't keep their bonds as DFT relaxed them."], "whole_molecule": {"held_by": "bonding of its Mo to the face's Mo and bonding of its Cl to the face's Mo", "shortest_distances_Å": {"its Mo to the face's Mo": 2.58}, "height_of_its_Mo_above_the_undisturbed_layer's_highest_heavy_atom_Å": -3.7, "bader_charge_of_the_bound_molecule_e": -2.16, "binding_energy_eV": {"r²SCAN+rVV10": -7.26, "rev-vdW-DF2": -6.74, "optB88-vdW": -6.74, "spread": "0.52 eV (7%)"}, "vibrations": "estimated", "desorption": {"log10_prefactor_per_second_at_400_C": 18.1, "log10_rate_constant_per_second": {"r²SCAN+rVV10": [-50.6, -35.3, -25.6], "rev-vdW-DF2": [-45.5, -31.3, -22.4], "optB88-vdW": [-45.6, -31.4, -22.4], "spread": [5.1, 4.0, 3.2]}}}, "fastest_reaction_by_r²SCAN+rVV10_at_400_C": {"equation": "MoCl₅ → its products* (Mo–Cl parted)", "doubts": ["Some of these results are doubtful; see the notes after them."], "sort": "the reaction of a pose as DFT relaxed it", "reaction_energy_eV": {"r²SCAN+rVV10": -7.71, "rev-vdW-DF2": -7.11, "optB88-vdW": -7.06, "spread": "0.65 eV (8%)"}, "vibrations": "estimated", "notes_on_the_results": {"doubts": ["No barrier was found on the path to its product, so its rate is an upper limit.", "That nothing hinders its way from the gas is the learned potential's finding alone."]}}, "log10_rate_of_the_fastest_reaction_per_site_per_second": {"r²SCAN+rVV10": [4.1, 4.1, 4.0], "rev-vdW-DF2": [4.1, 4.1, 4.0], "optB88-vdW": [4.1, 4.1, 4.0], "spread": [0.0, 0.0, 0.0]}}, "SiO₂": {"note": "These take the layer as given, though r²SCAN+rVV10 doesn't show it to stay at 400 or 550 °C.", "cell": "1.45 nm², with 143 atoms in the slab and its layer, 1×1 k-points and a cutoff of 540 eV", "not_searched": ["The clean face's reaction MoCl₅ → MoCl₄* + Cl* wasn't searched here."], "whole_molecule": {"held_by": "bonding of its Mo to the face's O and hydrogen bonding of its Cl to the face's H", "shortest_distances_Å": {"its Cl to the face's H": 2.56, "its Mo to the face's O": 2.24}, "height_of_its_Mo_above_the_undisturbed_layer's_highest_heavy_atom_Å": -1.8, "bader_charge_of_the_bound_molecule_e": -0.08, "binding_energy_eV": {"r²SCAN+rVV10": -0.78, "rev-vdW-DF2": -0.6, "optB88-vdW": -0.93, "HSE06-D3(BJ)": -0.87, "spread": "0.33 eV (42%)"}, "vibrations": "estimated", "desorption": {"log10_prefactor_per_second_at_400_C": 17.8, "log10_rate_constant_per_second": {"r²SCAN+rVV10": [10.3, 12.0, 13.1], "rev-vdW-DF2": [12.1, "at once", "at once"], "optB88-vdW": [8.8, 10.9, 12.1], "HSE06-D3(BJ)": [9.4, 11.3, 12.5], "spread": [3.3, null, null]}}}, "fastest_reaction_by_r²SCAN+rVV10_at_400_C": {"equation": "O–H* + MoCl₅ → O–MoCl₄* + HCl", "sort": "exchange of its Cl with the face's O–H", "lengths_at_its_top_Å": {"O–H, parting": 1.32, "H–Cl, forming": 1.48, "Mo–O, forming": 2.01}, "barrier_eV": {"r²SCAN+rVV10": 0.9, "rev-vdW-DF2": 0.86, "optB88-vdW": 0.88, "HSE06-D3(BJ)": 0.93, "spread": "0.07 eV (8%)"}, "top_eV": {"r²SCAN+rVV10": 0.12, "rev-vdW-DF2": 0.27, "optB88-vdW": -0.05, "HSE06-D3(BJ)": 0.06, "spread": "0.32 eV (267%)"}, "reaction_energy_with_the_by_product_in_the_gas_eV": {"r²SCAN+rVV10": 0.11, "rev-vdW-DF2": 0.19, "optB88-vdW": -0.04, "HSE06-D3(BJ)": -0.1, "spread": "0.29 eV (264%)"}, "desorption_barrier_of_the_by_product_eV": {"r²SCAN+rVV10": 0.58, "rev-vdW-DF2": 0.48, "optB88-vdW": 0.58, "HSE06-D3(BJ)": 0.45, "spread": "0.13 eV (22%)"}, "vibrations": "calculated and from the clean face and estimated", "log10_prefactor_per_second_at_400_C": 13.2}, "log10_rate_of_the_fastest_reaction_per_site_per_second": {"r²SCAN+rVV10": [-1.7, -1.5, -1.3], "rev-vdW-DF2": [-3.0, -2.6, -2.2], "optB88-vdW": [0.0, -0.2, -0.3], "HSE06-D3(BJ)": [-1.0, -1.0, -0.9], "spread": [3.0, 2.4, 1.9]}, "other_reactions": [{"equation": "O–[C₆H₁₅Si]* + MoCl₅ → O–MoCl₄* + [C₆H₁₅Si]Cl, where the inhibitor's group is in square brackets", "r²SCAN+rVV10": {"reaction_energy_with_the_by_product_in_the_gas_eV": 0.25}}]}}, "comparison": {"about": "These are calculated steps on ideal slabs, and no forecast of whether or where a film grows, even where the methods agree. A rule that we built on such steps called 22 of 50 published cases of selective deposition rightly (44%), where always saying “no selectivity” gets 25. What follows comes from the same states as the rates above. The precursor's uptake is how often an empty site gains it for at least a second. Where the bound molecule stays that long, every collision is assumed to count, less any that a calculated saddle before that state turns back. Otherwise it's the collisions times the chance of its likeliest reaction that leaves its central atom there. It has a range where a product can fall back or carry that atom off, or where the whole molecule, if it ignored its neighbours, would fill most sites but leaves within a second, as the further step that uses that state up takes a second or no time. Where r²SCAN+rVV10 has a by-product leave within that second, its calculated exit is the further step, and gives no range. By our own criterion the inhibitor stays where a lone molecule takes the layer's form within 100 s at 100 Pa, and then can't return to the gas within a second. A form that loses an H to a metal, or an acidic one to a bare metallic nitride's N or a metal's adsorbed O (whose hop to the metal is assumed), stays instead unless it's over 0.2 eV uphill in free energy, with that H adsorbed or gone as H₂ at 0.1 Pa, and always where we lack the H's energy. The layer is then taken to be complete, unless heat removes one of its molecules, or takes one over the top of a scission on a metal (other than a β hydrogen's), within a second, which may only thin it, and the precursor then has no rate. Nor has it where a form that wouldn't last crosses such a top, or loses one of two fragments other than H, sooner than it returns to the gas. Otherwise, where no form stays the surface is taken to be clean, though a few molecules may still break there, and where only another form does, whose layer wasn't calculated, the precursor has no rate. A layer is full by our own cut-off on what a further molecule gains, and a missing molecule's site is as it was before the inhibitor came. Further bonds, cross-links and reactions of a molecule's leftover ligands are left out, and only a few sorts of loss were searched. A form that has given off a by-product is assumed not to return, though on a hydroxylated oxide it might, by taking a neighbouring OH's proton.", "the_inhibitor's_fate": {"Mo(110)": {"note": "These leave out a possible way of decomposing, which wasn't searched.", "r²SCAN+rVV10": ["thins or decomposes", "thins or decomposes", "thins or decomposes"], "rev-vdW-DF2": ["thins or decomposes", "thins or decomposes", "thins or decomposes"], "optB88-vdW": ["thins or decomposes", "thins or decomposes", "thins or decomposes"]}, "SiO₂": {"r²SCAN+rVV10": ["stays", "thins or decomposes", "thins or decomposes"], "rev-vdW-DF2": ["stays", "thins or decomposes", "thins or decomposes"], "optB88-vdW": ["stays", "thins or decomposes", "thins or decomposes"], "HSE06-D3(BJ)": ["stays", "thins or decomposes", "thins or decomposes"], "ωB97M-V": ["stays", "thins or decomposes", "thins or decomposes"]}}, "log10_of_the_precursor's_uptake_on_Mo(110)_over_that_on_SiO₂": {"without the inhibitor": {"r²SCAN+rVV10": [1.0, 1.8, 2.2], "rev-vdW-DF2": [2.0, 2.5, 2.8], "optB88-vdW": [0.0, 0.4, 1.0], "spread": [2.0, 2.1, 1.8]}}, "at_400_C": {"the inhibitor": "By r²SCAN+rVV10, on Mo(110) the inhibitor thins or decomposes, and on SiO₂ it thins or decomposes. On Mo(110) the layer's form lasts only if the H that it loses is carried off. On Mo(110) heat breaks up a better-held molecule of the layer in very roughly 10^-10 s (C₈H₂₀NSi* → CH₂* + C₇H₁₈NSi*, -0.1 eV), though its fragments may rejoin. What that leaves can differ from the calculated gap. On SiO₂ heat removes a better-held molecule of the layer in about 10^-2 s (C₆H₁₅OSi* + H* → C₆H₁₆OSi, +2.5 eV), which may only thin it, as it's crowded. What that leaves can differ from the calculated gap.", "without the inhibitor": "By r²SCAN+rVV10, on Mo(110) the precursor binds by 6.8 eV and stays, and is assumed to be taken up at every collision, which is an upper limit, as any barrier on its way in is left out. On SiO₂ the precursor is taken up by reacting (O–H* + MoCl₅ → O–MoCl₄* + HCl), at about 10^2 s⁻¹. On SiO₂ that reaction may have an easier way than the one that is given, so the rate may be too low. Its calculated uptake is at least tenfold faster on Mo(110) by r²SCAN+rVV10 and rev-vdW-DF2, but within tenfold on the two by optB88-vdW. It's over 1 s⁻¹ on both by all 3 methods."}}, "run_times": {"about": "Measured hours of all the calculations that this pair draws on, most of which other records share. A card is a GPU.", "programs": ["dft", "dft", "PET-MAD-S 1.6.0", "simple-dftd3 1.7"], "r²SCAN+rVV10": {"core_hours": 1501.14}, "rev-vdW-DF2": {"core_hours": 101.79}, "optB88-vdW": {"core_hours": 123.99}, "HSE06-D3(BJ)": {"core_hours": 93.25, "card_hours": 0.07}, "ωB97M-V": {"core_hours": 48.85, "card_hours": 0.02}, "searches, and other runs": {"core_hours": 392.77, "card_hours": 0.2}}}